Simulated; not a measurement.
{"formula": "Ba4YSn3O12", "space_group": "Im-3m", "property": "optical response and colour of a metal", "method": {"name": "r²SCAN", "program": "dft", "known_error": "In our tests on 21 metals, its reflectance near 633 nm missed the measured one by 4 percentage points in the median, but by 19 to 28 in copper, TiN and AuAl₂, and in an earlier test by 38 in VN."}, "notes": ["The spectrum is that of independent particles, without local fields or spin–orbit coupling. The free electrons' damping isn't calculated, but taken as 0.1 eV. The transitions between bands are smeared by 0.1 eV, and their lifetimes, which would smooth peaks and dips, are left out.", "A reflectance is a flat surface's at normal incidence, and the colour is that of its mirror reflection in daylight. They and ε are means over polarisations. The film is free-standing and has that mean ε, and the sunlight is AM1.5G. The sphere is far smaller than the wavelength, and a value for a range is a mean over photon energy.", "These are the figures of the magnetic order that is given, and can change much with that order. The plasma energy and colour can be far off if the moments are false.", "The lowest plasmon is taken as the first energy at which ε₁ rises through zero with an ε₂ under 2, or under 5 if that zero is sharp. The strongest peak of energy loss can lie far higher.", "The remaining notes are on the crystal's structure and ground state.", "Without a U, r²SCAN can turn an insulating oxide or halide with moments into a metal.", "r²SCAN can give a metal moments that are too large, or that the real one lacks, and can choose the wrong order."], "caution": "The crystal's structure or ground state is in some doubt; see the notes after the results.", "structure": {"cell": {"a": 8.41}, "sites": [["Ba", "8c", 0.25, 0.25, 0.25], ["Y", "2a", 0, 0, 0], ["Sn", "6b", 0, 0.5, 0.5], ["O", "12d", 0.25, 0, 0.5], ["O", "12e", 0.262, 0, 0]], "relaxed_in": "r²SCAN", "starting_structure": "a calculated one from the Alexandria database"}, "values": {"unscreened_plasma_energy_of_free_electrons_eV": 1.31, "lowest_plasmon_eV": 0.75, "interband_onset_eV": null, "width_of_clear_window_above_plasmon_eV": 0.0, "reflectance_percent": {"450 nm": 11, "550 nm": 9, "633 nm": 8, "650 nm": 8}, "permittivity_at_633_nm": {"ε1": 3.3, "ε2": 0.13}, "interband_ε2": {"0.5 eV": 1.3, "0.75 eV": 1.1, "1 eV": 0.49, "1.25 eV": 0.47, "1.5 eV": 0.47, "2 eV": 0.1, "3 eV": 0.08, "5 eV": 0.83}, "colour_CIELAB": {"L*": 36, "a*": -1, "b*": -4, "C*": 5}, "sunlight_absorbed_by_an_opaque_piece_percent": 90, "daylight_through_a_10_nm_film_percent": 97, "absorption_of_a_small_sphere_in_water_um2_per_um3": {"400 to 700 nm": 0.36, "700 to 1350 nm": 2.1}, "mean_interband_ε2_from_800_to_2500_nm": 0.74}, "ground_state": {"method": "r²SCAN", "program": "dft", "energy_above_hull_meV_per_atom": 22, "magnetic_order": "ferromagnetic", "kind_of_order_is_decided_in_this_method": false}, "notes_on_the_results": {"notes": ["With the transitions between bands, the lowest plasmon lies at 0.75 eV, where the mean ε₁ rises through zero and ε₂, with the free electrons' part, is 1.5.", "The mean ε₂ of the transitions between bands is already over 1 at 0.3 eV, the lowest energy that is looked at, so no onset is given. But it falls under 1 higher up. Counting only energies below 5 eV, it stays there longest from 0.79 eV, and that stretch ends at 5.20 eV. It is over 1 at the plasmon, so no clear window, in which it would stay under 1, opens there.", "Between 0.5 and 5 eV, a small sphere of it in water absorbs with its most prominent peak at 0.54 eV, where its cross-section for each volume is 22 μm² per μm³ and ε is −3.0 + 2.5i. The sphere's plasmon needs ε₁ near −3.5 and a small ε₂.", "The remaining notes are on the crystal's structure and ground state.", "The magnetic order is undecided, since the lowest states are too close to rank with confidence.", "The ground state's Fermi level lies about 0.2 eV below a gap of about 3.5 eV, with 1 hole between them for every 20 atoms. A functional without exact exchange, or a high symmetry, can spread out a carrier that the real crystal traps."]}, "run_times": {"this_property": ["r²SCAN single point with independent-particle optics (20 atoms, 7×7×7 k-mesh, 199 bands, k·p interpolation between the k-points, spin-polarised): 49 s on 16 vCPUs (AMD EPYC)."]}}